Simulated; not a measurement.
{"formula": "Nb3Br8", "space_group": "R-3m", "property": "the electronic and static permittivities, Born charges and optical vibrations at Γ", "method": {"name": "the dielectric response, starting from the crystal as relaxed in B3LYP", "program": "our DFT code", "run_in": "B3LYP", "as_run": ["Our DFT code calculated the response to a field by perturbation theory in B3LYP, for the relaxed crystal, in its magnetic order."], "by_quantity": ["birefringence: B3LYP, of the electrons alone, at long wavelengths; in size", "refractive index: B3LYP, of the electrons alone, at long wavelengths"], "in_general": "Perturbation theory gives the electronic permittivity and, except in most magnets, the Born charges. Where it can't take the ground state's functional, another stands in. Harmonic vibrations give the ions' part. Against measurements, r²SCAN's electronic permittivity was typically 5% off (HSE06's 2%), at worst 31% high or 66% low, and the top frequency 3%. Across 120 crystals, r²SCAN's static permittivity was typically 4% off below 20, and 21% above. Our DFT code gives the electrons' response and force constants. A repeat uses VASP. Our own scripts take slopes where runs give only forces or Berry phases, impose symmetry and sum rules, find the modes, and apply Gonze and Lee's formulas."}, "caution": "Some of these results are doubtful; see the notes after them.", "values": {"electronic_permittivity": 3.91, "static_permittivity": null, "refractive_index": 1.977, "birefringence": 0.855, "lowest_optical_vibration_at_Γ_in_cm⁻¹": null, "highest_vibration_at_Γ_without_the_longitudinal_shift_in_cm⁻¹": null, "highest_vibration_at_Γ_with_the_longitudinal_shift_in_cm⁻¹": null}, "structure": {"cell": {"a": 7.237, "c": 64.212}, "sites": [["Nb", "18h", 0.1328, 0.8672, 0.4097], ["Br", "6c", 0, 0, 0.2349], ["Br", "6c", 0, 0, 0.3784], ["Br", "18h", 0.1655, 0.8345, 0.946], ["Br", "18h", 0.1638, 0.8362, 0.5627]], "relaxed_in": "B3LYP", "starting_structure": "a measured one from the Crystallography Open Database"}, "notes_on_the_results": {"notes": ["Our DFT code calculated the response to a field by perturbation theory in B3LYP, for the relaxed crystal, in its magnetic order.", "Electronic permittivity ε∞, with the ions held: 4.93 in the plane of a and b and 1.86 along c, with a mean of 3.91. Well below the gap and above the vibrations, the mean gives a refractive index of 1.977, and the birefringence is 0.855, with the lower index for a field along c.", "Born charges in e, as means over directions: Nb +2.32 (principal values +0.60, +2.10 and +4.24), Br1 −1.17 (principal values −1.68, −1.68 and −0.17), Br2 +0.04 (principal values −0.26, +0.19 and +0.19), Br3 −1.39 (principal values −3.53, −0.39 and −0.24), Br4 −0.55 (principal values −1.78, −0.09 and +0.22).", "The run for the vibrations at Γ was stopped at our time limit, so neither they nor the static permittivity are given."], "on_the_method": {"caveats": ["Its layers, chains or molecules are all but unbound in this functional, so its volume probably depends on where the relaxation stopped."]}}, "run_times": {"this_calculation": ["Our DFT code, B3LYP DFPT Γ-point phonons with their ground state, unfinished (22 atoms, 16 k-points, spin-polarised, cell with vacuum): 10 h on 32 vCPUs (AMD EPYC).", "Our DFT code, B3LYP single point (22 atoms, 16 k-points, spin-polarised, cell with vacuum): 96 s on 16 vCPUs (AMD EPYC).", "Our DFT code, B3LYP DFPT permittivity and Born charges with their ground state (22 atoms, 16 k-points, spin-polarised, cell with vacuum): 6.7 h on 32 vCPUs (AMD EPYC).", "Together these used 534 vCPU-hours."]}}